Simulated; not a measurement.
{"formula": "InAsSe3", "space_group": "Cmc2_1", "property": "point defect", "of": {"defect": "As vacancy"}, "method": {"name": "r²SCAN+rVV10 supercell at one k-point, searched from several starting structures in PBEsol, corrected for its size, and set against HSE06's band edges", "program": "VASP 6.6.1, with our DFT code for the band edges and the permittivity, and pydefect 0.10.1 for the correction"}, "notes": ["Charges from +3 to −3 were calculated, in a supercell of 50 atoms whose images lie 10.1 Å apart. There, at one mean-value k-point, away from Γ, VASP relaxed 48 defect structures with PBEsol, and then, with r²SCAN+rVV10, the best at each charge that the defect held. A relaxation stops, often at its first step in the second functional, once it is predicted to gain under 4 meV more in the first or 8 meV in the second, and that gain is counted. One that runs out of steps may have up to 50 meV left. The size correction (after Kumagai and Oba) uses a static permittivity of 11 to 65 by axis.", "At a charge of −1 or above, the vacancy's holes can bond the anions around it in many ways. So further starting structures brought those anions together, or moved one towards the empty site. The most promising new structures, if any, were also relaxed in r²SCAN+rVV10, and count where it finds them clearly lower. A still lower one isn't ruled out.", "Only the nearest neighbours are listed, so longer bonds may be left out."], "caution": "Some of these results are doubtful; see the notes after them.", "values": {"host_band_gap_eV": 1.22, "stable_charges": [1, -3], "further_charges_may_be_stable": true, "transition_levels": [{"charges": "+1/-3", "above_valence_band_eV": 0.47, "below_conduction_band_eV": 0.76}], "formation_energy_with_fermi_level_at_valence_band_top_eV": {"+1": 0.8, "0": 1.8, "-1": 2.03, "-3": 2.66}, "formation_energy_with_fermi_level_in_mid_gap_eV": 0.83, "growth_for_these_energies": {"favours_the_defect": "most", "chemical_potentials_from_elements_at_0_K_eV": {"As": -0.34}, "in_equilibrium_with": ["elemental Se", "solid As₂Se₃ from the Materials Project"]}, "opposite_growth": {"chemical_potentials_from_elements_at_0_K_eV": {"As": 0.0}, "in_equilibrium_with": ["elemental As"], "adds_to_formation_energy_eV": 0.34}}, "structure": {"cell": {"a": 3.855, "b": 19.414, "c": 6.598}, "sites": [["In", "4a", 0, 0.162, 0], ["As", "4a", 0, 0.3522, 0.0001], ["Se", "4a", 0, 0.0791, 0.3424], ["Se", "4a", 0, 0.2502, 0.6535], ["Se", "4a", 0, 0.4164, 0.3236]], "relaxed_in": "r²SCAN+rVV10", "starting_structure": "a calculated one from the Alexandria database"}, "ground_state": {"method": "r²SCAN+rVV10", "program": "our DFT code", "energy_above_hull_meV_per_atom": 4, "magnetic_order": "none"}, "notes_on_the_results": {"notes": ["Aligned by the mean electrostatic potential, HSE06's valence-band top lies 0.13 eV below r²SCAN+rVV10's, and its conduction-band bottom 0.14 eV above r²SCAN+rVV10's, whose gap is 0.95 eV with the supercell's settings. Unless it is said below, a deep level stays put while those edges move, so its depth changes by that edge's shift.", "The level (+1/−3) takes more than one electron at once (negative U), and there the charge 0 lies 0.53 eV higher, −1 lies 0.30 eV higher and −2 lies 0.00 eV higher with its hole self-trapped (and its self-interaction taken out).", "At a charge of −3, its 5 nearest Se (at first 2.47 to 2.95 Å away) move about 0.1 Å outwards. At a charge of +1, one Se atom nearby moves 2.4 Å, into the empty site, and then has 2 Se at 2.43 Å.", "At a charge of −1 it or the atoms near it can rearrange, but the best such structure that was found misses being stable by 0.30 eV where it comes nearest: one Se atom nearby moves 1.3 Å towards the site, and then has 1 Se at 2.39 Å and 1 As at 2.44 Å.", "These energies put the crystal 4 meV per atom above its competing phases of other formulas, which is within the functional's error, so it is taken as level with them, which narrows the chemical potentials' range or fixes them.", "The following capture's numbers are only for information, and aren't settled, since one of its two states is never stable. At a charge of −2 the defect can capture an electron from the conduction-band bottom, which frees 0.76 eV. The atoms then move, by 2.4 amu^½ Å in mass-weighted distance, and give 0.24 eV to phonons, so the emission peaks at 0.52 eV. Of that relaxation, 0.10 eV is the correction for the cell's size, mostly for the ions' polarisation beyond it. The motion and its forces are only those within the cell. By the forces that set off that motion, the phonons' mean energy is 22 meV, and so the Huang–Rhys factor is 11. That makes the band 0.17 eV wide at half its height in the cold, and 0.27 eV at 300 K. The two states' parabolas cross 0.28 eV up, which is the classical barrier to capture without light. Any error in HSE06's gap passes into these energies. This capture is at the level (−2/−3), 0.46 eV above the valence-band top and 0.76 eV below the conduction-band bottom. That isn't among the levels above, since the state at a charge of −2 misses being stable by 0.00 eV where it comes nearest. In that state the hole traps itself. 60% of its orbital is on one Se, with 8% on another Se nearby. The first Se's 2 bonds to In, of 2.55 Å, lengthen by 0.11 Å.", "These further numbers aren't settled. A state at a charge of +3 isn't counted, since this method can't put a further, loosely held hole on the same footing as the trapped first one. If it is counted, then by r²SCAN+rVV10's own states, at +3, +2, +1, 0, −1, −2 and −3, without the trapped one, (+3/+1) lies 0.00 eV above the valence-band top.", "With the Fermi level at the valence-band top, the formation energy is 2.20 eV at a charge of −2. By these runs that charge is never stable.", "With the Fermi level less than 0.33 eV below the conduction-band bottom its energy is below zero, so it would form until it had pushed the Fermi level back.", "The remaining notes are on the crystal's structure and ground state.", "The crystal's relaxation moved far from the starting structure.", "At its size, the gap in r²SCAN+rVV10 is typically 20 to 40% too narrow, by our tests, and can be under half the real one."], "on_the_method": {"known_error": "This sort of defect wasn't checked systematically, but donors' levels deeper than 0.1 eV were 0.4 eV from measured ones on average, and anion vacancies' 0.6 eV; formation energies were 0.5 eV off for Schottky and Frenkel pairs, nearly all in halides, and a like calculation of neutral oxygen vacancies was 0.8 eV off."}}, "run_times": {"this_property": ["Our DFT code, r²SCAN single point, 2 runs (10 atoms): 11 s (36 k-points) and 25 s (144 k-points) on 4 vCPUs (AMD EPYC).", "Our DFT code, r²SCAN single point with band energies, 3 runs (10 atoms, 36 k-points): from 12 s (bands at 35 k-points) to 18 s (bands at 66 k-points) on 4 vCPUs (AMD EPYC), summing to 42 s.", "Our DFT code, HSE06 single point with band energies (10 atoms, 80 k-points, bands at 6 k-points): 5.1 min on 16 vCPUs (Intel Xeon).", "Our DFT code, r²SCAN single point with band energies (10 atoms, 135 k-points, bands at 4 k-points): 14 s on 4 vCPUs (Intel Xeon).", "Our DFT code, r²SCAN DFPT Γ-point phonons, permittivity and Born charges with their ground state (10 atoms, 135 k-points, 600-point k-mesh for the density and further k-points of its own for the field's response): 2.2 min on 16 vCPUs (Intel Xeon).", "pydefect, finite-size charge corrections, 62 runs: 1 to 6 s each on 4 vCPUs, summing to 2.7 min.", "Its runs, timed or not, include those on the perfect crystal, and any on an element, but not those behind its hull of competing phases."]}}